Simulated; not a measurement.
{"material": "amorphous Zn₅₂Si₃₀W₁₈ oxide", "nominal_atomic_percent": {"O": 62.41, "Si": 11.28, "W": 6.77, "Zn": 19.55}, "how_its_cells_were_made": "The learned potential PET-MAD-S 1.6 cooled 6 melts of about 100 atoms (starting temperature 3100 to 4300 K) at 69 to 94 K/ps, with its pressure corrected to DFT's, to 45% of their starting temperature, and then to 300 K in a few ps. VASP, in r²SCAN+rVV10 without spin, then relaxed each glass's atoms and volume at 0 K. Springs kept the hot anions from pairing. So fast a quench leaves more disorder than a real glass has, and the composition may really crystallise or unmix.", "cell": "Number 1 of 6. One cell's values scatter about the glass's.", "atoms_in_the_cell": {"O": 63, "Si": 11, "W": 7, "Zn": 20}, "structure": {"method": "A learned potential's quench, last relaxed in r²SCAN+rVV10 by our DFT code.", "cubic_cell_side_angstrom": 11.149, "positions_angstrom": {"O": [[5.3, 10.94, 4.11], [1.41, 7.89, 4.64], [1.88, 5.04, 0.17], [1.12, 1.6, 6.05], [9.73, 9.22, 1.87], [0.19, 2.96, 9.21], [5.31, 1.04, 1.68], [2.03, 1.07, 3.22], [6.97, 1.65, 3.73], [2.69, 3.48, 8.01], [8.97, 9.71, 8.87], [1.66, 3.56, 2.75], [4.26, 2.04, 6.42], [3.83, 9.08, 8.51], [5.28, 3.12, 0.01], [3.68, 10.72, 10.39], [7.32, 0.53, 11.01], [10.09, 4.32, 1.84], [3.1, 2.15, 1.03], [2.36, 10.37, 5.42], [0.51, 5.85, 8.61], [7.93, 9.12, 0.08], [1.45, 8.63, 8.21], [0.54, 1.76, 1.1], [7.42, 4.45, 1.57], [9.11, 0.85, 2.22], [1.38, 9.46, 10.73], [9.05, 5.12, 10.71], [9.51, 8.61, 6.2], [11.14, 5.07, 4.85], [8.34, 0.3, 5.81], [7.15, 10.49, 2.3], [9.93, 3.27, 6.66], [2.35, 7.49, 0.96], [5.38, 10.83, 7.0], [4.47, 8.51, 5.95], [0.14, 7.06, 2.23], [6.35, 9.43, 9.19], [3.27, 4.33, 5.45], [7.97, 7.27, 9.49], [10.01, 11.13, 11.15], [8.77, 6.68, 1.6], [1.02, 0.33, 9.22], [2.37, 6.01, 3.27], [2.98, 0.34, 7.91], [3.77, 8.38, 3.09], [9.42, 7.64, 3.95], [8.5, 5.1, 8.12], [1.33, 9.53, 2.53], [5.26, 1.47, 8.85], [2.75, 6.74, 9.57], [4.4, 6.07, 0.47], [10.5, 2.24, 4.05], [7.51, 6.24, 5.77], [10.86, 10.68, 4.6], [6.88, 8.35, 4.02], [4.89, 3.49, 2.61], [5.18, 4.19, 7.46], [8.35, 4.1, 4.38], [7.07, 8.86, 6.61], [5.64, 7.03, 7.91], [6.57, 5.0, 9.78], [2.34, 6.66, 6.9]], "Si": [[9.8, 7.68, 2.35], [4.45, 0.89, 7.56], [1.67, 6.96, 8.35], [6.16, 0.47, 2.92], [8.03, 5.66, 9.55], [3.81, 3.61, 6.79], [2.93, 6.3, 11.13], [4.65, 2.48, 1.32], [8.84, 5.13, 1.18], [1.82, 2.17, 1.99], [7.86, 8.87, 9.62]], "W": [[9.99, 3.73, 4.97], [2.31, 10.14, 9.39], [7.99, 7.86, 5.31], [8.42, 10.74, 0.88], [5.33, 8.72, 7.58], [2.12, 7.91, 2.74], [1.28, 0.41, 4.77]], "Zn": [[10.9, 8.68, 4.93], [11.08, 1.44, 10.38], [5.53, 3.36, 9.25], [1.8, 5.81, 5.25], [5.1, 9.06, 4.19], [10.12, 2.43, 2.02], [2.5, 8.53, 6.21], [6.89, 3.49, 3.18], [0.21, 9.95, 1.0], [9.06, 0.63, 4.12], [6.49, 0.36, 5.59], [1.58, 4.32, 9.54], [8.84, 10.25, 7.15], [5.87, 4.99, 0.49], [5.59, 11.15, 10.13], [10.3, 4.39, 8.28], [1.51, 1.86, 7.98], [0.84, 5.18, 1.92], [6.62, 5.41, 7.29], [3.37, 4.32, 3.48]]}}, "density": {"method": "The volume that VASP's r²SCAN+rVV10 gave after the learned potential's quench.", "known_error": "It was 4% from the measured density (root mean square) in 45 oxide glasses and dense films.", "g_per_cm3": 4.69}, "thermal_conductivity": {"method": "Calculated by the harmonic theory of Allen and Feldman, in r²SCAN+rVV10 without spin, by our plane-wave PAW DFT code. That relaxed the cell's atoms again at its volume, to 0.003 eV/Å, and found its force constants by perturbation theory, at 500 eV and Γ. They were interpolated to 4×4×4 wavevectors, with the long-ranged forces of the Born charges. A mode's diffusivity sums its couplings to the others by the heat flux, and we gave that sum's delta function a Gaussian's standard deviation of 1.1 meV, which is four spacings of the lower half of the modes. The modes have Bose–Einstein statistics, and the structure is frozen at every temperature. Anharmonicity, the long free paths of sound waves, any electrons' heat and a film's interfaces are left out.", "known_error": "It usually reads low, and it failed its check on films. For about 55 bulk oxide glasses at room temperature, it gave a median 0.8 of the measured value, and 0.65 to 1.1 for eight in ten. About a quarter of those were measured as diffusivities, which we multiplied by our own heat capacities. For 19 oxide and nitride films the median was 0.8 too, but that range was 0.5 to 1.6, and it predicted the changes between one laboratory's films no better than assuming none. In–Zn and In–Ga–Zn oxides read 0.45 to 0.75, and no oxide of Hf or Zr could be checked. Other temperatures are nearly unchecked, and the cold values can be much lower still, as Si₃N₄'s was at 100 K.", "at_300_k_w_per_m_k": 0.57, "along_x_y_and_z_at_300_k_w_per_m_k": [0.542, 0.571, 0.597], "by_temperature_w_per_m_k": {"100 K": 0.334, "150 K": 0.432, "200 K": 0.494, "250 K": 0.538, "300 K": 0.57, "400 K": 0.613, "500 K": 0.639, "600 K": 0.656}}, "dielectric_response": {"method": "Perturbation theory in r²SCAN+rVV10 by our DFT code, on a shifted 2×2×2 mesh, with the ions' part from the harmonic modes at Γ. One soft mode can dominate that part in a cell.", "known_error": "These weren't themselves checked against measurements. In 356 oxide cells both constants were a median 2% above those of a method in VASP, whose static constant erred by about 25% against measured oxides. That one was 1.6 to 1.8 times too high for five of nine films with much La or Zr, and only 0.4 to 0.6 of the four highest measured constants, those of Nb₂O₅, SrTa₂O₆, LaLuO₃ and a bismuth borate.", "electronic_dielectric_constant": 3.2, "static_dielectric_constant": 8.19, "mean_born_charges_e": {"O": -1.86, "Si": 3.32, "W": 5.29, "Zn": 2.17}}, "run_times": ["r²SCAN+rVV10 relaxation, perturbation theory with a field and Allen–Feldman sums in our DFT code (101 atoms): 674 s on 16 vCPUs (AMD EPYC)."]}